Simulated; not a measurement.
{"formula": "Mg3HfFe8", "space_group": "R3m", "property": "orbital make-up of the electronic states", "method": {"name": "r²SCAN, with Löwdin's projections of the states", "program": "our DFT code", "known_error": "In our tests on 61 crystals, our DFT code and VASP agreed within 0.05 eV on a centre and 1 point on a share nine times in ten, but another choice of orbitals often changes a share by 10 to 60% of itself, and typically moves a centre by 0.1 eV, or by 0.3 for an early metal's d and 0.7 for a metal's p."}, "notes": ["Our DFT code projects the states on free atoms' orbitals, made orthogonal by Löwdin's method, and our own script averages over energy, so counts and shares are approximate.", "A shell's centre is the mean energy of the middle 80% of its filled states, over all its element's atoms, and its marks are the means around their 10% and 90% points. Its count includes its share of the bonds, so a formally empty shell has one too.", "Energies are from the Fermi level, and states are counted down to −12 eV, or −17 for Hf 5d. A shell may have gaps between its marks, so its centre is a mean and needn't be a level. Weight in a distant band can pull a mark far out, and the centre too.", "Densities of states are of both spins, and are converged to about 5%, except beside narrow peaks and in dips. Those at the Fermi level are averaged over about 0.1 eV, so beside a steep edge they take in its tail.", "The rest of the states lies in shells that aren't named, such as most elements' outer s, or in no orbital, as between the atoms. Most metals' empty p shells aren't projected on, so their neighbours' counts and shares take in part of that weight.", "These states are calculated without spin–orbit coupling, which would split Hf 5d.", "The remaining notes are on the crystal's structure and ground state.", "r²SCAN puts the magnetic metals Cr, Fe and Co too low in energy beside many of their compounds, so one that has been made can seem unstable, most of all where that element is among its competing phases.", "r²SCAN can give a metal moments that are too large, or that the real one lacks, and can choose the wrong order."], "values": {"filled_shells": {"Hf 5d": {"electrons_per_atom": 3.4, "centre_eV": -2.19, "lower_mark_eV": -4.4, "upper_mark_eV": -0.5}, "Fe 3d": {"electrons_per_atom": 6.8, "centre_eV": -2.36, "lower_mark_eV": -4.1, "upper_mark_eV": -0.7}}, "states_at_the_fermi_level_per_eV_per_atom": 0.75, "mean_states_per_eV_per_atom_in_ranges_from_the_fermi_level": {"−1.5 to 0 eV": 1.15, "−0.3 to 0 eV": 0.79, "0 to 0.3 eV": 0.69, "0 to 1.5 eV": 0.61}, "shares_at_the_fermi_level_percent": {"Fe 3d": 66, "Hf 5d": 8, "the rest": 26}, "states_at_the_fermi_level_per_eV_per_atom_of_its_element": {"Hf 5d": 0.68, "Fe 3d": 0.75}}, "structure": {"cell": {"a": 4.956, "c": 24.304}, "sites": [["Mg", "3a", 0, 0, 0], ["Mg", "3a", 0, 0, 0.1246], ["Mg", "3a", 0, 0, 0.4978], ["Hf", "3a", 0, 0, 0.6232], ["Fe", "3a", 0, 0, 0.3107], ["Fe", "3a", 0, 0, 0.8118], ["Fe", "9b", 0.1661, 0.8339, 0.8952], ["Fe", "9b", 0.1676, 0.8324, 0.3944]], "relaxed_in": "r²SCAN", "starting_structure": "a calculated one from the Alexandria database"}, "ground_state": {"method": "r²SCAN", "program": "our DFT code", "energy_above_hull_meV_per_atom": 123, "magnetic_order": "ferrimagnetic"}, "notes_on_the_results": {"notes": ["Within 1.5 eV of the Fermi level the density of states, per eV and atom and averaged over about 0.1 eV, is highest (1.67) at −1.05 eV. It stays above half of that from −1.78 to −0.43 eV, which reaches beyond those 1.5 eV. Within 1.5 eV of the Fermi level it is lowest (0.52) at +0.30 eV."]}, "run_times": {"this_property": ["Our DFT code, r²SCAN single point with density of states (12 atoms, 9×9×9 k-mesh, 16×16×16 k-mesh for the density of states, spin-polarised): 6.0 min on 16 vCPUs (Intel Xeon)."]}}